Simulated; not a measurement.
{"material": "amorphous NbTaO₅ on 4H-SiC", "family": "amorphous insulators on GaN and silicon carbide", "design": {"channel": "4H-SiC", "host": "Nb", "guest": "Ta", "share": 0.5, "nitrogen": 0}, "what": "one periodic stack of amorphous NbTaO₅ and 4H-SiC(0001), with two interfaces", "formula": "Nb13Ta13C120H24O77Si120", "method": "Quenched from the melt with the learned potential PET-MAD, and partly relaxed in r²SCAN with the channel's inner planes held. The barriers use this stack's line-up, HSE06 edges for the channel, and dielectric-dependent PBE0 edges for the vibrating glass. The channel is two mirrored halves, whose backs are capped with hydrogen and face each other across a gap.", "check_against_measurements": {"summary": "Barriers for holes were compared with 18 photoemission values from three groups, mostly of simple oxides on GaN. A change of insulator within one group's values was 0.63 eV off, against 1.03 eV for predicting no change, but among the metal oxides alone it was hardly better than predicting no change. Barriers for electrons failed the same check (1.6 eV off, no better than no change), and oxynitrides, the interface's own dipole and the other properties are unchecked.", "properties": {"barrier for holes": {"bar": "missed, with an error in a change of 0.63 eV, where 0.5 was allowed and predicting no change gives 1.03", "least_change_taken_as_resolved": "0.65 eV"}}, "failed": {"barrier for electrons": "an error in a change of 1.63 eV, against a bar of 0.50 and 1.60 for predicting no change"}}, "known_limit": "Against 12 measured cases on GaN and SiC, ten of this method's conduction edges were within about 0.8 eV, as often high as low. MgO's was about 3 eV too low, and that of an oxide of Al and Ti 1.5 eV too high. So a change in the barrier for electrons between insulators was no better than predicting none.", "caveats": ["By our own rule, a cell is partly crystallised if its cations' strongest Bragg peak is over half a perfect crystal's. Glassy ones have 0.15 to 0.4 of it, and some lie between.", "The hybrid's gaps of these glasses can miss those of real films by about 2 eV either way. Silica's is 9.9 eV against a measured 8.9 (Afanas'ev and Stesmans, 2000), and MgO's barriers on GaN are 2.3 eV for holes and 0.1 for electrons, against a measured 1.2 and 2.8 (Supardan and colleagues, 2019)."], "quench_ps": 13.8, "partly_crystallised": false, "strongest_bragg_peak_of_the_cations": 0.363, "barriers_ev": {"electrons": -0.281, "holes": 2.234}, "r2scan_gap_at_one_k_point_ev": 1.985, "largest_force_left_ev_angstrom": 1.099, "structure_from_learned_potential": {"lattice_angstrom": [[9.228, 5.328, 0.0], [-9.228, 5.328, 0.0], [0.0, 0.0, 47.375]], "sites_fractional": [["Si", 0.0045, 0.4999, 0.5811], ["Si", 0.1633, 0.8342, 0.5754], ["Si", 0.9978, 0.0012, 0.5774], ["Si", 0.1585, 0.3244, 0.5793], ["Si", 0.3352, 0.669, 0.5779], ["Si", 0.3305, 0.1637, 0.577], ["Si", 0.4946, 0.4951, 0.5807], ["Si", 0.6648, 0.8347, 0.5775], ["Si", 0.4965, 0.0039, 0.5788], ["Si", 0.6644, 0.3332, 0.5773], ["Si", 0.8337, 0.6716, 0.5792], ["Si", 0.8222, 0.1666, 0.5808], ["C", 0.1658, 0.6654, 0.5656], ["C", 0.332, 0.9995, 0.5637], ["C", 0.165, 0.1652, 0.5644], ["C", 0.3286, 0.4964, 0.5668], ["C", 0.4995, 0.837, 0.5653], ["C", 0.4973, 0.3334, 0.5653], ["C", 0.6623, 0.664, 0.5662], ["C", 0.8308, 0.0034, 0.5657], ["C", 0.6624, 0.1664, 0.5645], ["C", 0.8366, 0.5034, 0.5673], ["C", 0.9961, 0.8342, 0.564], ["C", 0.9944, 0.3307, 0.5667], ["Si", 0.1662, 0.6655, 0.5254], ["Si", 0.3337, 0.0003, 0.5246], ["Si", 0.1663, 0.1665, 0.525], ["Si", 0.3325, 0.4989, 0.526], ["Si", 0.5, 0.8345, 0.5253], ["Si", 0.4994, 0.3336, 0.5254], ["Si", 0.6656, 0.6656, 0.5258], ["Si", 0.8329, 0.0013, 0.5256], ["Si", 0.666, 0.1661, 0.5252], ["Si", 0.8347, 0.5009, 0.5262], ["Si", 0.9989, 0.8335, 0.5248], ["Si", 0.9985, 0.3326, 0.5262], ["C", 0.1667, 0.5, 0.5121], ["C", 0.3333, 0.8333, 0.5121], ["C", 0.1667, 1.0, 0.5121], ["C", 0.3333, 0.3333, 0.5121], ["C", 0.5, 0.6667, 0.5121], ["C", 0.5, 0.1667, 0.5121], ["C", 0.6667, 0.5, 0.5121], ["C", 0.8333, 0.8333, 0.5121], ["C", 0.6667, 1.0, 0.5121], ["C", 0.8333, 0.3333, 0.5121], ["C", 0.0, 0.6667, 0.5121], ["C", 0.0, 0.1667, 0.5121], ["Si", 0.1667, 0.5, 0.4722], ["Si", 0.3333, 0.8333, 0.4722], ["Si", 0.1667, 1.0, 0.4722], ["Si", 0.3333, 0.3333, 0.4722], ["Si", 0.5, 0.6667, 0.4722], ["Si", 0.5, 0.1667, 0.4722], ["Si", 0.6667, 0.5, 0.4722], ["Si", 0.8333, 0.8333, 0.4722], ["Si", 0.6667, 1.0, 0.4722], ["Si", 0.8333, 0.3333, 0.4722], ["Si", 0.0, 0.6667, 0.4722], ["Si", 0.0, 0.1667, 0.4722], ["C", 0.1667, 0.6667, 0.4588], ["C", 0.3333, 0.0, 0.4588], ["C", 0.1667, 0.1667, 0.4588], ["C", 0.3333, 0.5, 0.4588], ["C", 0.5, 0.8333, 0.4588], ["C", 0.5, 0.3333, 0.4588], ["C", 0.6667, 0.6667, 0.4588], ["C", 0.8333, 0.0, 0.4588], ["C", 0.6667, 0.1667, 0.4588], ["C", 0.8333, 0.5, 0.4588], ["C", 0.0, 0.8333, 0.4588], ["C", 0.0, 0.3333, 0.4588], ["Si", 0.1667, 0.6667, 0.419], ["Si", 0.3333, 0.0, 0.419], ["Si", 0.1667, 0.1667, 0.419], ["Si", 0.3333, 0.5, 0.419], ["Si", 0.5, 0.8333, 0.419], ["Si", 0.5, 0.3333, 0.419], ["Si", 0.6667, 0.6667, 0.419], ["Si", 0.8333, 0.0, 0.419], ["Si", 0.6667, 0.1667, 0.419], ["Si", 0.8333, 0.5, 0.419], ["Si", 0.0, 0.8333, 0.419], ["Si", 0.0, 0.3333, 0.419], ["C", 1.0, 0.5, 0.4058], ["C", 0.1667, 0.8333, 0.4058], ["C", 0.0, 0.0, 0.4058], ["C", 0.1667, 0.3333, 0.4058], ["C", 0.3333, 0.6667, 0.4058], ["C", 0.3333, 0.1667, 0.4058], ["C", 0.5, 0.5, 0.4058], ["C", 0.6667, 0.8333, 0.4058], ["C", 0.5, 1.0, 0.4058], ["C", 0.6667, 0.3333, 0.4058], ["C", 0.8333, 0.6667, 0.4058], ["C", 0.8333, 0.1667, 0.4058], ["Si", 1.0, 0.5, 0.3659], ["Si", 0.1667, 0.8333, 0.3659], ["Si", 0.0, 0.0, 0.3659], ["Si", 0.1667, 0.3333, 0.3659], ["Si", 0.3333, 0.6667, 0.3659], ["Si", 0.3333, 0.1667, 0.3659], ["Si", 0.5, 0.5, 0.3659], ["Si", 0.6667, 0.8333, 0.3659], ["Si", 0.5, 1.0, 0.3659], ["Si", 0.6667, 0.3333, 0.3659], ["Si", 0.8333, 0.6667, 0.3659], ["Si", 0.8333, 0.1667, 0.3659], ["C", 0.1667, 0.6667, 0.3526], ["C", 0.3333, 0.0, 0.3526], ["C", 0.1667, 0.1667, 0.3526], ["C", 0.3333, 0.5, 0.3526], ["C", 0.5, 0.8333, 0.3526], ["C", 0.5, 0.3333, 0.3526], ["C", 0.6667, 0.6667, 0.3526], ["C", 0.8333, 0.0, 0.3526], ["C", 0.6667, 0.1667, 0.3526], ["C", 0.8333, 0.5, 0.3526], ["C", 0.0, 0.8333, 0.3526], ["C", 0.0, 0.3333, 0.3526], ["H", 0.1667, 0.6667, 0.33], ["H", 0.3333, 0.0, 0.33], ["H", 0.1667, 0.1667, 0.33], ["H", 0.3333, 0.5, 0.33], ["H", 0.5, 0.8333, 0.33], ["H", 0.5, 0.3333, 0.33], ["H", 0.6667, 0.6667, 0.33], ["H", 0.8333, 0.0, 0.33], ["H", 0.6667, 0.1667, 0.33], ["H", 0.8333, 0.5, 0.33], ["H", 0.0, 0.8333, 0.33], ["H", 0.0, 0.3333, 0.33], ["Si", 0.9948, 0.4989, 0.9988], ["Si", 0.1652, 0.8373, 1.0], ["Si", 0.9979, 0.0032, 1.0], ["Si", 0.1649, 0.336, 0.9992], ["Si", 0.3349, 0.667, 0.0004], ["Si", 0.3362, 0.1692, 0.0001], ["Si", 0.4986, 0.5001, 0.0014], ["Si", 0.6691, 0.8362, 0.0005], ["Si", 0.4959, 0.0005, 0.9991], ["Si", 0.6667, 0.3381, 0.0005], ["Si", 0.8354, 0.6642, 0.9981], ["Si", 0.8305, 0.1629, 0.9985], ["C", 0.1653, 0.6674, 0.0117], ["C", 0.332, 0.0014, 0.0137], ["C", 0.1679, 0.1696, 0.0122], ["C", 0.3318, 0.4998, 0.014], ["C", 0.5002, 0.8355, 0.0128], ["C", 0.4998, 0.3347, 0.014], ["C", 0.6679, 0.6668, 0.0124], ["C", 0.8329, 0.0016, 0.0144], ["C", 0.6649, 0.1676, 0.0118], ["C", 0.833, 0.5004, 0.014], ["C", 0.9978, 0.8345, 0.0125], ["C", 0.9974, 0.3327, 0.012], ["Si", 0.1661, 0.6666, 0.0525], ["Si", 0.3331, 0.0003, 0.0532], ["Si", 0.1669, 0.1673, 0.0527], ["Si", 0.3328, 0.4997, 0.0534], ["Si", 0.5001, 0.834, 0.0529], ["Si", 0.5, 0.3335, 0.0535], ["Si", 0.6675, 0.6668, 0.0527], ["Si", 0.8333, 0.0005, 0.0534], ["Si", 0.6666, 0.1667, 0.0524], ["Si", 0.8334, 0.5002, 0.0532], ["Si", 0.9992, 0.8333, 0.0526], ["Si", 0.9993, 0.333, 0.0524], ["C", 0.1667, 0.5, 0.0663], ["C", 0.3333, 0.8333, 0.0663], ["C", 0.1667, 1.0, 0.0663], ["C", 0.3333, 0.3333, 0.0663], ["C", 0.5, 0.6667, 0.0663], ["C", 0.5, 0.1667, 0.0663], ["C", 0.6667, 0.5, 0.0663], ["C", 0.8333, 0.8333, 0.0663], ["C", 0.6667, 1.0, 0.0663], ["C", 0.8333, 0.3333, 0.0663], ["C", 0.0, 0.6667, 0.0663], ["C", 0.0, 0.1667, 0.0663], ["Si", 0.1667, 0.5, 0.1063], ["Si", 0.3333, 0.8333, 0.1063], ["Si", 0.1667, 1.0, 0.1063], ["Si", 0.3333, 0.3333, 0.1063], ["Si", 0.5, 0.6667, 0.1063], ["Si", 0.5, 0.1667, 0.1063], ["Si", 0.6667, 0.5, 0.1063], ["Si", 0.8333, 0.8333, 0.1063], ["Si", 0.6667, 1.0, 0.1063], ["Si", 0.8333, 0.3333, 0.1063], ["Si", 0.0, 0.6667, 0.1063], ["Si", 0.0, 0.1667, 0.1063], ["C", 0.1667, 0.6667, 0.1196], ["C", 0.3333, 0.0, 0.1196], ["C", 0.1667, 0.1667, 0.1196], ["C", 0.3333, 0.5, 0.1196], ["C", 0.5, 0.8333, 0.1196], ["C", 0.5, 0.3333, 0.1196], ["C", 0.6667, 0.6667, 0.1196], ["C", 0.8333, 0.0, 0.1196], ["C", 0.6667, 0.1667, 0.1196], ["C", 0.8333, 0.5, 0.1196], ["C", 0.0, 0.8333, 0.1196], ["C", 0.0, 0.3333, 0.1196], ["Si", 0.1667, 0.6667, 0.1595], ["Si", 0.3333, 0.0, 0.1595], ["Si", 0.1667, 0.1667, 0.1595], ["Si", 0.3333, 0.5, 0.1595], ["Si", 0.5, 0.8333, 0.1595], ["Si", 0.5, 0.3333, 0.1595], ["Si", 0.6667, 0.6667, 0.1595], ["Si", 0.8333, 0.0, 0.1595], ["Si", 0.6667, 0.1667, 0.1595], ["Si", 0.8333, 0.5, 0.1595], ["Si", 0.0, 0.8333, 0.1595], ["Si", 0.0, 0.3333, 0.1595], ["C", 1.0, 0.5, 0.1726], ["C", 0.1667, 0.8333, 0.1726], ["C", 0.0, 0.0, 0.1726], ["C", 0.1667, 0.3333, 0.1726], ["C", 0.3333, 0.6667, 0.1726], ["C", 0.3333, 0.1667, 0.1726], ["C", 0.5, 0.5, 0.1726], ["C", 0.6667, 0.8333, 0.1726], ["C", 0.5, 1.0, 0.1726], ["C", 0.6667, 0.3333, 0.1726], ["C", 0.8333, 0.6667, 0.1726], ["C", 0.8333, 0.1667, 0.1726], ["Si", 1.0, 0.5, 0.2126], ["Si", 0.1667, 0.8333, 0.2126], ["Si", 0.0, 0.0, 0.2126], ["Si", 0.1667, 0.3333, 0.2126], ["Si", 0.3333, 0.6667, 0.2126], ["Si", 0.3333, 0.1667, 0.2126], ["Si", 0.5, 0.5, 0.2126], ["Si", 0.6667, 0.8333, 0.2126], ["Si", 0.5, 1.0, 0.2126], ["Si", 0.6667, 0.3333, 0.2126], ["Si", 0.8333, 0.6667, 0.2126], ["Si", 0.8333, 0.1667, 0.2126], ["C", 0.1667, 0.6667, 0.2259], ["C", 0.3333, 0.0, 0.2259], ["C", 0.1667, 0.1667, 0.2259], ["C", 0.3333, 0.5, 0.2259], ["C", 0.5, 0.8333, 0.2259], ["C", 0.5, 0.3333, 0.2259], ["C", 0.6667, 0.6667, 0.2259], ["C", 0.8333, 0.0, 0.2259], ["C", 0.6667, 0.1667, 0.2259], ["C", 0.8333, 0.5, 0.2259], ["C", 0.0, 0.8333, 0.2259], ["C", 0.0, 0.3333, 0.2259], ["H", 0.1667, 0.6667, 0.2485], ["H", 0.3333, 0.0, 0.2485], ["H", 0.1667, 0.1667, 0.2485], ["H", 0.3333, 0.5, 0.2485], ["H", 0.5, 0.8333, 0.2485], ["H", 0.5, 0.3333, 0.2485], ["H", 0.6667, 0.6667, 0.2485], ["H", 0.8333, 0.0, 0.2485], ["H", 0.6667, 0.1667, 0.2485], ["H", 0.8333, 0.5, 0.2485], ["H", 0.0, 0.8333, 0.2485], ["H", 0.0, 0.3333, 0.2485], ["O", 0.4965, 0.0541, 0.7243], ["O", 0.1111, 0.8199, 0.7887], ["Nb", 0.7069, 0.6252, 0.8392], ["Ta", 0.4814, 0.4315, 0.6558], ["O", 0.2824, 0.2863, 0.6563], ["Nb", 0.2998, 0.9704, 0.8114], ["O", 0.6709, 0.3136, 0.9166], ["O", 0.0939, 0.579, 0.8102], ["O", 0.9219, 0.3959, 0.9135], ["O", 0.6578, 0.5309, 0.9233], ["O", 0.8306, 0.3698, 0.6564], ["O", 0.0121, 0.2585, 0.6626], ["O", 0.3648, 0.7738, 0.7007], ["O", 0.7888, 0.1667, 0.6152], ["Ta", 0.284, 0.9829, 0.6361], ["O", 0.9733, 0.4921, 0.9646], ["O", 0.6723, 0.839, 0.6122], ["O", 0.781, 0.5883, 0.767], ["O", 0.7028, 0.1126, 0.6761], ["O", 0.3212, 0.0763, 0.7766], ["O", 0.9914, 0.0013, 0.6119], ["Nb", 0.4992, 0.3144, 0.9356], ["O", 0.3644, 0.3589, 0.9207], ["Nb", 0.2618, 0.6579, 0.8356], ["Ta", 0.8315, 0.9846, 0.9409], ["O", 0.5862, 0.444, 0.8124], ["O", 0.1692, 0.9048, 0.9052], ["O", 0.4288, 0.7912, 0.8612], ["Nb", 0.9762, 0.6269, 0.7892], ["O", 0.4795, 0.136, 0.8241], ["Ta", 0.7589, 0.7089, 0.9027], ["O", 0.3442, 0.8234, 0.9202], ["O", 0.2492, 0.7965, 0.6532], ["O", 0.4723, 0.9957, 0.9648], ["O", 0.6592, 0.3224, 0.6112], ["Ta", 0.6637, 0.2074, 0.6419], ["Ta", 0.1633, 0.6535, 0.7203], ["O", 0.4875, 0.0189, 0.6137], ["O", 0.6833, 0.8472, 0.9664], ["O", 0.6911, 0.4571, 0.8585], ["O", 0.3193, 0.1441, 0.6114], ["O", 0.4535, 0.0597, 0.6636], ["Nb", 0.3183, 0.9626, 0.9379], ["Nb", 0.7699, 0.2174, 0.898], ["O", 0.4564, 0.4809, 0.695], ["O", 0.5684, 0.3249, 0.659], ["Ta", 0.0306, 0.4376, 0.6547], ["O", 0.5665, 0.6718, 0.747], ["Nb", 0.6109, 0.5642, 0.7789], ["O", 0.5942, 0.0242, 0.9], ["O", 0.4116, 0.1375, 0.9164], ["O", 0.8785, 0.6642, 0.82], ["Ta", 0.8407, 0.494, 0.9362], ["Ta", 0.4878, 0.8154, 0.898], ["Nb", 0.4117, 0.5148, 0.7309], ["O", 0.7538, 0.2417, 0.8591], ["O", 0.1886, 0.8465, 0.7249], ["O", 0.0323, 0.4999, 0.616], ["Nb", 0.3642, 0.7154, 0.6513], ["O", 0.1587, 0.0123, 0.6573], ["O", 0.8457, 0.6462, 0.9644], ["O", 0.9185, 0.6427, 0.9077], ["O", 0.8995, 0.9678, 0.6603], ["O", 0.9053, 0.877, 0.9207], ["O", 0.1612, 0.8457, 0.6093], ["O", 0.3544, 0.8333, 0.8096], ["O", 0.1348, 0.2885, 0.613], ["O", 0.4341, 0.407, 0.7593], ["Nb", 0.0726, 0.7865, 0.8763], ["O", 0.6632, 0.3565, 0.9659], ["O", 0.867, 0.1165, 0.9097], ["O", 0.3461, 0.6517, 0.9662], ["O", 0.646, 0.702, 0.8077], ["O", 0.8815, 0.7673, 0.8673], ["O", 0.173, 0.3556, 0.9642], ["O", 0.661, 0.8231, 0.9144], ["O", 0.8234, 0.1401, 0.9644], ["O", 0.0542, 0.5554, 0.6884], ["O", 0.1734, 0.8572, 0.9655], ["O", 0.6509, 0.6424, 0.658], ["Ta", 0.6647, 0.3122, 0.8314], ["Ta", 0.7835, 0.8049, 0.6384], ["O", 0.7984, 0.3827, 0.8041], ["O", 0.8433, 0.7012, 0.6136], ["O", 0.1806, 0.9181, 0.8444], ["Ta", 0.3362, 0.4972, 0.943], ["Nb", 0.3154, 0.0393, 0.7374], ["Nb", 0.0876, 0.1468, 0.6442], ["O", 0.3738, 0.6085, 0.9106], ["O", 0.2466, 0.5364, 0.7326], ["O", 0.6232, 0.6693, 0.8712], ["O", 0.3562, 0.1739, 0.9655], ["Ta", 0.5225, 0.9764, 0.6902], ["O", 0.1313, 0.6541, 0.8671], ["O", 0.0334, 0.5907, 0.7504], ["O", 0.4862, 0.4793, 0.6153], ["O", 0.3094, 0.5284, 0.8307], ["O", 0.3569, 0.6849, 0.6121], ["O", 0.4834, 0.4866, 0.9662], ["O", 0.5526, 0.8427, 0.6635], ["O", 0.9887, 0.0166, 0.9659], ["O", 0.2811, 0.158, 0.719], ["O", 0.248, 0.5231, 0.6605]]}, "structure_after_r2scan": {"lattice_angstrom": [[9.228, 5.328, 0.0], [-9.228, 5.328, 0.0], [0.0, 0.0, 47.375]], "sites_fractional": [["Si", 0.0072, 0.4994, 0.58], ["Si", 0.1622, 0.83, 0.5761], ["Si", 0.9972, 0.0005, 0.5769], ["Si", 0.1585, 0.3259, 0.5804], ["Si", 0.3379, 0.6674, 0.578], ["Si", 0.3292, 0.1595, 0.5782], ["Si", 0.4929, 0.49, 0.5799], ["Si", 0.6639, 0.8346, 0.5764], ["Si", 0.4952, 0.0019, 0.579], ["Si", 0.6667, 0.3337, 0.577], ["Si", 0.8299, 0.6707, 0.5802], ["Si", 0.8247, 0.1661, 0.5798], ["C", 0.1684, 0.6651, 0.5652], ["C", 0.3298, 0.9965, 0.564], ["C", 0.1656, 0.1661, 0.5654], ["C", 0.3279, 0.4939, 0.5666], ["C", 0.4992, 0.8367, 0.5648], ["C", 0.4969, 0.3291, 0.5653], ["C", 0.6603, 0.6624, 0.5661], ["C", 0.831, 0.0021, 0.5651], ["C", 0.6624, 0.165, 0.5648], ["C", 0.8379, 0.5053, 0.5673], ["C", 0.9951, 0.8322, 0.5649], ["C", 0.9953, 0.3291, 0.566], ["Si", 0.167, 0.6659, 0.5253], ["Si", 0.3333, 0.9998, 0.5248], ["Si", 0.1668, 0.1672, 0.5254], ["Si", 0.332, 0.4983, 0.526], ["Si", 0.4997, 0.8345, 0.5251], ["Si", 0.4989, 0.3323, 0.5254], ["Si", 0.6653, 0.665, 0.5258], ["Si", 0.8331, 0.0013, 0.5253], ["Si", 0.6657, 0.1656, 0.5253], ["Si", 0.835, 0.5017, 0.5262], ["Si", 0.9985, 0.8327, 0.5251], ["Si", 0.9989, 0.3322, 0.5259], ["C", 0.1667, 0.5, 0.5121], ["C", 0.3333, 0.8333, 0.5121], ["C", 0.1667, 1.0, 0.5121], ["C", 0.3333, 0.3333, 0.5121], ["C", 0.5, 0.6667, 0.5121], ["C", 0.5, 0.1667, 0.5121], ["C", 0.6667, 0.5, 0.5121], ["C", 0.8333, 0.8333, 0.5121], ["C", 0.6667, 1.0, 0.5121], ["C", 0.8333, 0.3333, 0.5121], ["C", 0.0, 0.6667, 0.5121], ["C", 0.0, 0.1667, 0.5121], ["Si", 0.1667, 0.5, 0.4722], ["Si", 0.3333, 0.8333, 0.4722], ["Si", 0.1667, 1.0, 0.4722], ["Si", 0.3333, 0.3333, 0.4722], ["Si", 0.5, 0.6667, 0.4722], ["Si", 0.5, 0.1667, 0.4722], ["Si", 0.6667, 0.5, 0.4722], ["Si", 0.8333, 0.8333, 0.4722], ["Si", 0.6667, 1.0, 0.4722], ["Si", 0.8333, 0.3333, 0.4722], ["Si", 0.0, 0.6667, 0.4722], ["Si", 0.0, 0.1667, 0.4722], ["C", 0.1667, 0.6667, 0.4588], ["C", 0.3333, 0.0, 0.4588], ["C", 0.1667, 0.1667, 0.4588], ["C", 0.3333, 0.5, 0.4588], ["C", 0.5, 0.8333, 0.4588], ["C", 0.5, 0.3333, 0.4588], ["C", 0.6667, 0.6667, 0.4588], ["C", 0.8333, 0.0, 0.4588], ["C", 0.6667, 0.1667, 0.4588], ["C", 0.8333, 0.5, 0.4588], ["C", 0.0, 0.8333, 0.4588], ["C", 0.0, 0.3333, 0.4588], ["Si", 0.1667, 0.6667, 0.419], ["Si", 0.3333, 0.0, 0.419], ["Si", 0.1667, 0.1667, 0.419], ["Si", 0.3333, 0.5, 0.419], ["Si", 0.5, 0.8333, 0.419], ["Si", 0.5, 0.3333, 0.419], ["Si", 0.6667, 0.6667, 0.419], ["Si", 0.8333, 0.0, 0.419], ["Si", 0.6667, 0.1667, 0.419], ["Si", 0.8333, 0.5, 0.419], ["Si", 0.0, 0.8333, 0.419], ["Si", 0.0, 0.3333, 0.419], ["C", 1.0, 0.5, 0.4058], ["C", 0.1667, 0.8333, 0.4058], ["C", 0.0, 0.0, 0.4058], ["C", 0.1667, 0.3333, 0.4058], ["C", 0.3333, 0.6667, 0.4058], ["C", 0.3333, 0.1667, 0.4058], ["C", 0.5, 0.5, 0.4058], ["C", 0.6667, 0.8333, 0.4058], ["C", 0.5, 1.0, 0.4058], ["C", 0.6667, 0.3333, 0.4058], ["C", 0.8333, 0.6667, 0.4058], ["C", 0.8333, 0.1667, 0.4058], ["Si", 1.0, 0.5, 0.3659], ["Si", 0.1667, 0.8333, 0.3659], ["Si", 0.0, 0.0, 0.3659], ["Si", 0.1667, 0.3333, 0.3659], ["Si", 0.3333, 0.6667, 0.3659], ["Si", 0.3333, 0.1667, 0.3659], ["Si", 0.5, 0.5, 0.3659], ["Si", 0.6667, 0.8333, 0.3659], ["Si", 0.5, 1.0, 0.3659], ["Si", 0.6667, 0.3333, 0.3659], ["Si", 0.8333, 0.6667, 0.3659], ["Si", 0.8333, 0.1667, 0.3659], ["C", 0.1667, 0.6667, 0.3526], ["C", 0.3333, 0.0, 0.3526], ["C", 0.1667, 0.1667, 0.3526], ["C", 0.3333, 0.5, 0.3526], ["C", 0.5, 0.8333, 0.3526], ["C", 0.5, 0.3333, 0.3526], ["C", 0.6667, 0.6667, 0.3526], ["C", 0.8333, 0.0, 0.3526], ["C", 0.6667, 0.1667, 0.3526], ["C", 0.8333, 0.5, 0.3526], ["C", 0.0, 0.8333, 0.3526], ["C", 0.0, 0.3333, 0.3526], ["H", 0.1667, 0.6667, 0.33], ["H", 0.3333, 0.0, 0.33], ["H", 0.1667, 0.1667, 0.33], ["H", 0.3333, 0.5, 0.33], ["H", 0.5, 0.8333, 0.33], ["H", 0.5, 0.3333, 0.33], ["H", 0.6667, 0.6667, 0.33], ["H", 0.8333, 0.0, 0.33], ["H", 0.6667, 0.1667, 0.33], ["H", 0.8333, 0.5, 0.33], ["H", 0.0, 0.8333, 0.33], ["H", 0.0, 0.3333, 0.33], ["Si", 0.9984, 0.4996, 0.9997], ["Si", 0.1686, 0.8383, 0.0], ["Si", 0.0011, 0.0025, 0.0006], ["Si", 0.1679, 0.3358, 0.9992], ["Si", 0.3375, 0.6665, 0.0004], ["Si", 0.3401, 0.1698, 0.9999], ["Si", 0.502, 0.5008, 0.0016], ["Si", 0.6718, 0.8362, 0.0001], ["Si", 0.4997, 0.0009, 0.9999], ["Si", 0.6701, 0.3391, 0.0008], ["Si", 0.8392, 0.6649, 0.9984], ["Si", 0.8336, 0.1628, 0.9983], ["C", 0.1686, 0.6684, 0.0118], ["C", 0.3351, 0.002, 0.0138], ["C", 0.171, 0.1697, 0.012], ["C", 0.3344, 0.4997, 0.014], ["C", 0.503, 0.8353, 0.0127], ["C", 0.5027, 0.3354, 0.014], ["C", 0.6708, 0.6676, 0.0122], ["C", 0.8352, 0.0011, 0.0142], ["C", 0.6685, 0.1685, 0.0118], ["C", 0.8357, 0.501, 0.0142], ["C", 0.001, 0.8347, 0.0127], ["C", 0.0002, 0.3325, 0.012], ["Si", 0.1668, 0.6669, 0.0526], ["Si", 0.3334, 0.0003, 0.0533], ["Si", 0.1676, 0.1674, 0.0527], ["Si", 0.3331, 0.4995, 0.0534], ["Si", 0.5006, 0.8338, 0.0529], ["Si", 0.5003, 0.3334, 0.0535], ["Si", 0.6679, 0.6669, 0.0527], ["Si", 0.8334, 0.0003, 0.0533], ["Si", 0.6673, 0.1669, 0.0525], ["Si", 0.8336, 0.5002, 0.0533], ["Si", 0.9997, 0.8331, 0.0528], ["Si", 0.9996, 0.3326, 0.0525], ["C", 0.1667, 0.5, 0.0663], ["C", 0.3333, 0.8333, 0.0663], ["C", 0.1667, 1.0, 0.0663], ["C", 0.3333, 0.3333, 0.0663], ["C", 0.5, 0.6667, 0.0663], ["C", 0.5, 0.1667, 0.0663], ["C", 0.6667, 0.5, 0.0663], ["C", 0.8333, 0.8333, 0.0663], ["C", 0.6667, 1.0, 0.0663], ["C", 0.8333, 0.3333, 0.0663], ["C", 0.0, 0.6667, 0.0663], ["C", 0.0, 0.1667, 0.0663], ["Si", 0.1667, 0.5, 0.1063], ["Si", 0.3333, 0.8333, 0.1063], ["Si", 0.1667, 1.0, 0.1063], ["Si", 0.3333, 0.3333, 0.1063], ["Si", 0.5, 0.6667, 0.1063], ["Si", 0.5, 0.1667, 0.1063], ["Si", 0.6667, 0.5, 0.1063], ["Si", 0.8333, 0.8333, 0.1063], ["Si", 0.6667, 1.0, 0.1063], ["Si", 0.8333, 0.3333, 0.1063], ["Si", 0.0, 0.6667, 0.1063], ["Si", 0.0, 0.1667, 0.1063], ["C", 0.1667, 0.6667, 0.1196], ["C", 0.3333, 0.0, 0.1196], ["C", 0.1667, 0.1667, 0.1196], ["C", 0.3333, 0.5, 0.1196], ["C", 0.5, 0.8333, 0.1196], ["C", 0.5, 0.3333, 0.1196], ["C", 0.6667, 0.6667, 0.1196], ["C", 0.8333, 0.0, 0.1196], ["C", 0.6667, 0.1667, 0.1196], ["C", 0.8333, 0.5, 0.1196], ["C", 0.0, 0.8333, 0.1196], ["C", 0.0, 0.3333, 0.1196], ["Si", 0.1667, 0.6667, 0.1595], ["Si", 0.3333, 0.0, 0.1595], ["Si", 0.1667, 0.1667, 0.1595], ["Si", 0.3333, 0.5, 0.1595], ["Si", 0.5, 0.8333, 0.1595], ["Si", 0.5, 0.3333, 0.1595], ["Si", 0.6667, 0.6667, 0.1595], ["Si", 0.8333, 0.0, 0.1595], ["Si", 0.6667, 0.1667, 0.1595], ["Si", 0.8333, 0.5, 0.1595], ["Si", 0.0, 0.8333, 0.1595], ["Si", 0.0, 0.3333, 0.1595], ["C", 1.0, 0.5, 0.1726], ["C", 0.1667, 0.8333, 0.1726], ["C", 0.0, 0.0, 0.1726], ["C", 0.1667, 0.3333, 0.1726], ["C", 0.3333, 0.6667, 0.1726], ["C", 0.3333, 0.1667, 0.1726], ["C", 0.5, 0.5, 0.1726], ["C", 0.6667, 0.8333, 0.1726], ["C", 0.5, 1.0, 0.1726], ["C", 0.6667, 0.3333, 0.1726], ["C", 0.8333, 0.6667, 0.1726], ["C", 0.8333, 0.1667, 0.1726], ["Si", 1.0, 0.5, 0.2126], ["Si", 0.1667, 0.8333, 0.2126], ["Si", 0.0, 0.0, 0.2126], ["Si", 0.1667, 0.3333, 0.2126], ["Si", 0.3333, 0.6667, 0.2126], ["Si", 0.3333, 0.1667, 0.2126], ["Si", 0.5, 0.5, 0.2126], ["Si", 0.6667, 0.8333, 0.2126], ["Si", 0.5, 1.0, 0.2126], ["Si", 0.6667, 0.3333, 0.2126], ["Si", 0.8333, 0.6667, 0.2126], ["Si", 0.8333, 0.1667, 0.2126], ["C", 0.1667, 0.6667, 0.2259], ["C", 0.3333, 0.0, 0.2259], ["C", 0.1667, 0.1667, 0.2259], ["C", 0.3333, 0.5, 0.2259], ["C", 0.5, 0.8333, 0.2259], ["C", 0.5, 0.3333, 0.2259], ["C", 0.6667, 0.6667, 0.2259], ["C", 0.8333, 0.0, 0.2259], ["C", 0.6667, 0.1667, 0.2259], ["C", 0.8333, 0.5, 0.2259], ["C", 0.0, 0.8333, 0.2259], ["C", 0.0, 0.3333, 0.2259], ["H", 0.1667, 0.6667, 0.2485], ["H", 0.3333, 0.0, 0.2485], ["H", 0.1667, 0.1667, 0.2485], ["H", 0.3333, 0.5, 0.2485], ["H", 0.5, 0.8333, 0.2485], ["H", 0.5, 0.3333, 0.2485], ["H", 0.6667, 0.6667, 0.2485], ["H", 0.8333, 0.0, 0.2485], ["H", 0.6667, 0.1667, 0.2485], ["H", 0.8333, 0.5, 0.2485], ["H", 0.0, 0.8333, 0.2485], ["H", 0.0, 0.3333, 0.2485], ["O", 0.4773, 0.0085, 0.7285], ["O", 0.1517, 0.8093, 0.7744], ["Nb", 0.7707, 0.6382, 0.8365], ["Ta", 0.465, 0.4073, 0.6542], ["O", 0.2772, 0.2511, 0.6575], ["Nb", 0.3824, 0.9964, 0.8173], ["O", 0.6918, 0.3211, 0.9169], ["O", 0.1543, 0.5984, 0.8076], ["O", 0.9451, 0.4029, 0.9156], ["O", 0.6751, 0.5367, 0.9225], ["O", 0.8772, 0.3845, 0.6545], ["O", 0.0168, 0.2326, 0.6637], ["O", 0.3898, 0.7481, 0.6962], ["O", 0.8021, 0.1717, 0.6147], ["Ta", 0.2915, 0.9647, 0.6363], ["O", 0.9809, 0.4945, 0.9655], ["O", 0.6698, 0.8478, 0.6112], ["O", 0.8181, 0.5644, 0.7647], ["O", 0.6756, 0.127, 0.6765], ["O", 0.3723, 0.0682, 0.7826], ["O", 0.9893, 0.0045, 0.6114], ["Nb", 0.5142, 0.3197, 0.9354], ["O", 0.3789, 0.3628, 0.9204], ["Nb", 0.3004, 0.6661, 0.8376], ["Ta", 0.8433, 0.9823, 0.9411], ["O", 0.6471, 0.4444, 0.8131], ["O", 0.1894, 0.9109, 0.9041], ["O", 0.461, 0.8093, 0.8634], ["Nb", 0.0217, 0.6147, 0.785], ["O", 0.5576, 0.1513, 0.8295], ["Ta", 0.7871, 0.7124, 0.901], ["O", 0.3578, 0.8283, 0.9217], ["O", 0.2849, 0.7812, 0.6494], ["O", 0.4812, 0.9978, 0.9653], ["O", 0.676, 0.3345, 0.6108], ["Ta", 0.7065, 0.2405, 0.6423], ["Ta", 0.1874, 0.6168, 0.7172], ["O", 0.4824, 0.0133, 0.6142], ["O", 0.6874, 0.8466, 0.9656], ["O", 0.7809, 0.4862, 0.8574], ["O", 0.3144, 0.1307, 0.6125], ["O", 0.3969, 0.0266, 0.6725], ["Nb", 0.3311, 0.9686, 0.9391], ["Nb", 0.8019, 0.2246, 0.9008], ["O", 0.4733, 0.4396, 0.6957], ["O", 0.5733, 0.3166, 0.6571], ["Ta", 0.0775, 0.4158, 0.648], ["O", 0.6104, 0.6474, 0.7445], ["Nb", 0.6546, 0.5489, 0.7778], ["O", 0.623, 0.0326, 0.9053], ["O", 0.4299, 0.1417, 0.9167], ["O", 0.9443, 0.6814, 0.8163], ["Ta", 0.8543, 0.5009, 0.9369], ["Ta", 0.5079, 0.8247, 0.9008], ["Nb", 0.4457, 0.4893, 0.7315], ["O", 0.8111, 0.2516, 0.8617], ["O", 0.201, 0.7983, 0.7189], ["O", 0.0492, 0.5012, 0.6137], ["Nb", 0.4088, 0.707, 0.6509], ["O", 0.1423, 0.9767, 0.6554], ["O", 0.8543, 0.6498, 0.9646], ["O", 0.9389, 0.6467, 0.9076], ["O", 0.8911, 0.9474, 0.6614], ["O", 0.9237, 0.8799, 0.9204], ["O", 0.1581, 0.8302, 0.6102], ["O", 0.4041, 0.8408, 0.8106], ["O", 0.1347, 0.3018, 0.6155], ["O", 0.4697, 0.3879, 0.7612], ["Nb", 0.1056, 0.7909, 0.8751], ["O", 0.6708, 0.3612, 0.966], ["O", 0.899, 0.1242, 0.911], ["O", 0.3502, 0.6496, 0.9662], ["O", 0.699, 0.6989, 0.8042], ["O", 0.9257, 0.7851, 0.8656], ["O", 0.1792, 0.353, 0.9641], ["O", 0.6817, 0.8201, 0.9118], ["O", 0.8288, 0.1381, 0.9641], ["O", 0.0971, 0.521, 0.6843], ["O", 0.1803, 0.8623, 0.9654], ["O", 0.5932, 0.636, 0.6562], ["Ta", 0.743, 0.3322, 0.8323], ["Ta", 0.7544, 0.7959, 0.6394], ["O", 0.8719, 0.3944, 0.8038], ["O", 0.8225, 0.6979, 0.6151], ["O", 0.2272, 0.9202, 0.8441], ["Ta", 0.3434, 0.4962, 0.9433], ["Nb", 0.2852, 0.9616, 0.7463], ["Nb", 0.0801, 0.1118, 0.6452], ["O", 0.3945, 0.6165, 0.9115], ["O", 0.2921, 0.5265, 0.7332], ["O", 0.667, 0.6631, 0.8671], ["O", 0.3666, 0.1763, 0.9652], ["Ta", 0.5063, 0.9664, 0.6916], ["O", 0.1594, 0.6517, 0.8673], ["O", 0.0586, 0.5495, 0.7483], ["O", 0.4808, 0.4593, 0.6142], ["O", 0.3498, 0.5373, 0.8356], ["O", 0.3762, 0.6753, 0.6115], ["O", 0.4905, 0.4883, 0.9662], ["O", 0.5863, 0.8689, 0.662], ["O", 0.9947, 0.013, 0.9663], ["O", 0.2242, 0.0693, 0.7326], ["O", 0.2898, 0.5009, 0.6568]]}, "definitions": "The barrier for holes is the channel's valence edge less the insulator's, and that for electrons is the insulator's conduction edge less the channel's. By our own rule, the glass's valence edge passes over one filled level for every 20 anions, which in oxides usually puts it 0.2 to 0.7 eV under the highest, and with nitrogen can put it further. Its conduction edge passes over up to as many empty levels that are spread over fewer than ten atoms.", "run_times": ["r²SCAN and HSE06 on the channel's crystal (8 atoms): 8 s on 16 vCPUs (Intel Xeon).", "melt, quench and vibrations of the glass with PET-MAD, 6 runs (98 atoms): 1,525 to 1,622 s each on 4 vCPUs (AMD EPYC).", "r²SCAN relaxation of the glass in the DFT code, 6 runs (98 atoms): 204 to 607 s each on 16 vCPUs (AMD EPYC, Intel Xeon).", "levels of the glass in the DFT code, once with HSE06 and twice with dielectric-dependent PBE0, 6 runs (98 atoms): 235 to 574 s each on 16 vCPUs (AMD EPYC, Intel Xeon).", "melt and quench of the insulator on the channel with PET-MAD, 10 runs (271 atoms): 747 to 1,619 s each on 16 vCPUs (AMD EPYC, Intel Xeon).", "r²SCAN relaxation of the stack in the DFT code, 10 runs (367 atoms): 195 to 731 s each on 16 vCPUs (AMD EPYC, Intel Xeon)."]}